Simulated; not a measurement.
{"formula": "HfOS", "space_group": "P2_13", "property": "phonon spectrum", "method": {"name": "harmonic phonons by finite displacements in r²SCAN", "program": "The DFT code for the forces and phonopy 4.13 for the interpolation, with our own scripts for the force constants and sums", "known_error": "In our tests of r²SCAN on insulators without moments, the highest optical frequency at Γ, without any longitudinal shift, was typically 1.3% from the measured one (91 crystals) and the entropy at 298 K 1.2% (62), with nine in ten within about 6 and 4%, but one soft polar mode was 30% too low."}, "notes": ["The force constants are from frozen waves at 4 distinct wavevectors, on a superlattice that is at least 11 Å across.", "The LO–TO splitting is from Born charges and ε∞ found by perturbation theory with r²SCAN.", "The optical frequencies at Γ are without the shift of the longitudinal modes.", "The sums over the modes are given whether or not the crystal survives to each temperature, and leave out anharmonicity and thermal expansion.", "An instability between the calculated wavevectors could be missed, as could a weak one to a uniform strain.", "The Debye temperature is that of a Debye spectrum with the same mean frequency, and can lie far from the usual one, which rests on the sound waves.", "The dispersion's lines are in the reciprocal axes of the conventional cell, and run from Γ up to the wave that doubles the primitive cell. A point with * is interpolated, which is least sure for the lowest branches, and can make a real mode imaginary. At ζ = 0 the longitudinal modes have their shift for that direction.", "The values leave out spin–orbit coupling.", "The remaining notes are on the crystal's structure and ground state.", "The gap in r²SCAN is typically 20 to 30% too narrow, by our tests.", "With spin–orbit coupling a gap in r²SCAN is usually too narrow, so it needn't be nearer the real one than the gap without."], "caution": "The crystal's structure or ground state is in some doubt; see the notes after the results.", "structure": {"cell": {"a": 5.681}, "sites": [["Hf", "4a", 0.32, 0.32, 0.32], ["O", "4a", 0.9048, 0.9048, 0.9048], ["S", "4a", 0.5812, 0.5812, 0.5812]], "relaxed_in": "r²SCAN", "starting_structure": "a calculated one from the Materials Project"}, "values": {"has_imaginary_modes": false, "highest_frequency_cm-1": 633, "optical_frequencies_at_gamma_cm-1": [108, 108, 123, 133, 133, 133, 196, 196, 196, 237, 237, 237, 250, 250, 250, 256, 259, 259, 280, 280, 280, 319, 366, 366, 366, 515, 515, 525, 525, 525, 597, 597, 597], "highest_longitudinal_frequency_at_gamma_cm-1": 633, "frequencies_at_zone_boundary_cm-1": {"X": [71, 71, 79, 79, 115, 115, 142, 142, 162, 162, 190, 190, 222, 222, 245, 245, 259, 259, 270, 270, 275, 275, 308, 308, 336, 336, 369, 369, 520, 520, 521, 521, 586, 586, 613, 613], "M": [83, 83, 88, 88, 121, 121, 139, 139, 164, 164, 186, 186, 229, 229, 250, 250, 264, 264, 275, 275, 287, 287, 303, 303, 330, 330, 363, 363, 520, 520, 524, 524, 578, 578, 617, 617], "R": [98, 98, 98, 98, 106, 106, 106, 106, 190, 190, 190, 190, 259, 259, 259, 259, 268, 268, 268, 268, 293, 293, 293, 293, 342, 342, 342, 342, 522, 522, 522, 522, 599, 599, 599, 599]}, "dispersion_cm-1": {"(ζ, 0, 0)": {"ζ = 0": [0, 0, 0, 108, 108, 123, 133, 133, 134, 196, 196, 196, 237, 237, 242, 250, 250, 256, 259, 259, 270, 280, 280, 319, 328, 366, 366, 366, 515, 515, 525, 525, 581, 597, 597, 633], "ζ = 1/4*": [41, 41, 70, 102, 103, 119, 121, 147, 147, 182, 192, 196, 228, 229, 239, 254, 256, 258, 263, 270, 272, 276, 287, 318, 328, 356, 366, 368, 516, 516, 523, 525, 583, 590, 605, 626], "ζ = 1/2": [71, 71, 79, 79, 115, 115, 142, 142, 162, 162, 190, 190, 222, 222, 245, 245, 259, 259, 270, 270, 275, 275, 308, 308, 336, 336, 369, 369, 520, 520, 521, 521, 586, 586, 613, 613]}, "(ζ, ζ, 0)": {"ζ = 0": [0, 0, 0, 108, 108, 123, 133, 133, 134, 196, 196, 196, 237, 237, 242, 250, 250, 256, 259, 259, 270, 280, 280, 319, 328, 366, 366, 366, 515, 515, 525, 525, 581, 597, 597, 633], "ζ = 1/4*": [52, 58, 92, 100, 106, 117, 123, 143, 154, 175, 191, 194, 225, 232, 243, 252, 254, 260, 265, 273, 277, 284, 290, 316, 327, 351, 365, 366, 517, 517, 523, 525, 580, 587, 608, 624], "ζ = 1/2": [83, 83, 88, 88, 121, 121, 139, 139, 164, 164, 186, 186, 229, 229, 250, 250, 264, 264, 275, 275, 287, 287, 303, 303, 330, 330, 363, 363, 520, 520, 524, 524, 578, 578, 617, 617]}, "(ζ, ζ, ζ)": {"ζ = 0": [0, 0, 0, 108, 108, 123, 133, 133, 134, 196, 196, 196, 237, 237, 242, 250, 250, 256, 259, 259, 270, 280, 280, 319, 328, 366, 366, 366, 515, 515, 525, 525, 581, 597, 597, 633], "ζ = 1/4*": [61, 67, 101, 103, 103, 116, 125, 144, 153, 172, 192, 195, 232, 239, 239, 251, 261, 265, 267, 269, 280, 283, 300, 310, 331, 344, 362, 364, 516, 519, 522, 525, 582, 584, 609, 621], "ζ = 1/2": [98, 98, 98, 98, 106, 106, 106, 106, 190, 190, 190, 190, 259, 259, 259, 259, 268, 268, 268, 268, 293, 293, 293, 293, 342, 342, 342, 342, 522, 522, 522, 522, 599, 599, 599, 599]}}, "density_of_states": {"bin_width_cm-1": 40, "percent_of_modes": [0, 4, 12, 8, 9, 5, 19, 9, 6, 5, 0, 0, 5, 7, 6, 6]}, "mean_frequency_cm-1": 294, "mean_frequency_by_element_cm-1": {"Hf": 146, "O": 457, "S": 281}, "debye_temperature_of_the_mean_frequency_K": 565, "widest_gap_cm-1": 146, "branch_groups": [{"branches": 12, "range_cm-1": [0, 197], "kinetic_energy_percent": {"Hf": 89}}, {"branches": 16, "range_cm-1": [222, 369], "kinetic_energy_percent": {"S": 69, "O": 25}}, {"branches": 4, "range_cm-1": [515, 526], "kinetic_energy_percent": {"O": 94}}, {"branches": 4, "range_cm-1": [578, 633], "kinetic_energy_percent": {"O": 94}}], "zero_point_energy_meV_per_atom": 54.8, "vibrational_free_energy_meV_per_atom": {"50 K": 55, "100 K": 53, "200 K": 41, "298 K": 22, "600 K": -77, "1000 K": -265}, "vibrational_entropy_J_per_K_mol_atoms": {"50 K": 1.6, "100 K": 6.0, "200 K": 15.4, "298 K": 23.0, "600 K": 38.7, "1000 K": 51.0}, "isochoric_heat_capacity_J_per_K_mol_atoms": {"50 K": 3.6, "100 K": 9.6, "200 K": 17.2, "298 K": 20.6, "600 K": 23.7, "1000 K": 24.5}, "isochoric_specific_heat_at_298_K_J_per_g_K": 0.273, "mean_on_site_force_constant_N_per_m": {"Hf": 289, "O": 216, "S": 158}, "rms_displacement_along_one_axis_at_298_K_Å": {"Hf": 0.062, "O": 0.075, "S": 0.07}, "rms_displacement_along_one_axis_at_0_K_Å": {"Hf": 0.028, "O": 0.053, "S": 0.045}}, "ground_state": {"method": "r²SCAN", "program": "dft", "energy_above_hull_meV_per_atom": 0, "magnetic_order": "none"}, "notes_on_the_results": {"notes": ["The zone's boundary is listed only where a wave doubles the cell. The softest mode there has 86% of its kinetic energy on Hf, and moves the atoms mostly across the wavevector. Hf moves furthest.", "The remaining notes are on the crystal's structure and ground state.", "Learned potentials relaxed some other structures of this formula and put them higher, and DFT didn't calculate them, so one may still be lower."]}, "run_times": {"this_property": ["r²SCAN single point, 7 runs (12 atoms, 128 k-points): 11 to 45 s each on 4 vCPUs (AMD EPYC), summing to 4.2 min.", "r²SCAN single point, 22 runs (24 atoms): from 18 s (64 k-points) to 31 s (4×4×4 k-mesh) on 16 vCPUs (AMD EPYC), summing to 9.3 min.", "r²SCAN DFPT permittivity and Born charges with their ground state (12 atoms, 54 k-points, further k-points of its own for the field's response): 22 s on 4 vCPUs (AMD EPYC).", "phonopy, phonon spectrum and thermal properties from given force constants (12 atoms): 2 s on 4 vCPUs (AMD EPYC).", "phonopy, phonon density of states from given force constants (12 atoms): 3 s on 4 vCPUs (AMD EPYC).", "phonopy, phonon dispersion from given force constants (12 atoms): 3 s on 4 vCPUs (AMD EPYC).", "Together these used 2.8 vCPU-hours."]}}